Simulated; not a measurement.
{"series": "A film of a polar (Pca2₁) fluorite-type crystal (001), 8 cation planes thick, at the polar bulk's lattice, between Si-ended NiSi₂(001) electrodes", "what_changes": "the film", "about": "These values are gathered from the members' own records, and the series may have further members that aren't given here. A pair of members is compared in the methods that have both. The methods disagree on it if two put it in opposite orders, each by more than any stated margin, and it's otherwise too close to tell if one is within that margin. Signs are counted likewise. A percentage is null where the mean size is within the margin. Agreement between methods doesn't show that they're right.", "quantities": [{"quantity": "the electron barrier at the top electrode, with the polarisation pointing towards it, with HSE06's band edges, in eV", "methods_and_checks": ["Each is a shorted, periodic stack at 0 K, relaxed in r²SCAN+rVV10 in VASP from one domain, with interfaces that the learned potential PET-MAD proposed. The other methods are single points on that structure. The electrodes are strained onto the film, by amounts and in cells that can differ between members. An alloy is one ordered arrangement. A stack with an electrode of pure Fe, Co or Ni has collinear spin, and any other has no spin, even if it's magnetic. A barrier is the distance from the Fermi level to the film's band edge, extrapolated to its outermost cations along the straight line of the electrostatic potential at its middle's atoms, whose slope is the field. In a polar (001) fluorite that line is fitted with a tail from each face, which falls to 31% a plane, so its field is the one that the middle would have without the faces' distortions. The values with HSE06's edges are r²SCAN+rVV10's, moved by HSE06's shift of the edge in the film's bulk, so for one bulk their changes are r²SCAN+rVV10's own. These ideal interfaces miss our marks against measured ones, which are rough, oxidised and full of defects. Our 52 barriers with HSE06's edges are a mean of 0.6 eV (28%) off, counting three that we couldn't calculate as wholly wrong, and their changes between electrodes 0.47 eV (94%), with 71% of signs right. In GaN the Fermi level always came out too near the valence band, by up to 1.2 eV. In our own tests, HSE06 in the whole stack differed from its edges alone by a mean of 0.15 eV, and by up to 0.7 (25%). An electrode twice as thick moved two stacks' barriers by up to 0.07 eV (3%), and Quantum ESPRESSO matched VASP's PBEsol barriers to a mean of 0.01 eV (under 1%). Faces of nearly the same energy can have very different barriers, and the search can miss a lower one. Between HfO₂, Hf₀.₅Zr₀.₅O₂ and ZrO₂ on one electrode, beyond the usual shift between those films, 30% of the barriers differed by over 0.25 eV (14% of their mean), and the worst by 2.5 eV, which can reverse the change on switching. So such a difference may come from the face that was found, and not from the film or electrode."], "members": [{"member": "HfO₂", "note": "Its cell has 26 Å², with an electrode strained by up to 7%. It has doubts on a distorted electrode.", "HSE06's edges on r²SCAN+rVV10's line-up": 2.01}, {"member": "ZrO₂", "note": "Its cell has 27 Å², with an electrode strained by up to 6%. It has doubts on a distorted electrode.", "HSE06's edges on r²SCAN+rVV10's line-up": 1.5}]}, {"quantity": "the electron barrier at the top electrode, with the polarisation pointing towards it, in eV", "methods_and_checks": ["Each is a shorted, periodic stack at 0 K, relaxed in r²SCAN+rVV10 in VASP from one domain, with interfaces that the learned potential PET-MAD proposed. The other methods are single points on that structure. The electrodes are strained onto the film, by amounts and in cells that can differ between members. An alloy is one ordered arrangement. A stack with an electrode of pure Fe, Co or Ni has collinear spin, and any other has no spin, even if it's magnetic. A barrier is the distance from the Fermi level to the film's band edge, extrapolated to its outermost cations along the straight line of the electrostatic potential at its middle's atoms, whose slope is the field. In a polar (001) fluorite that line is fitted with a tail from each face, which falls to 31% a plane, so its field is the one that the middle would have without the faces' distortions. These ideal interfaces miss our marks against measured ones, which are rough, oxidised and full of defects. Our 52 barriers with HSE06's edges are a mean of 0.6 eV (28%) off, counting three that we couldn't calculate as wholly wrong, and their changes between electrodes 0.47 eV (94%), with 71% of signs right. In GaN the Fermi level always came out too near the valence band, by up to 1.2 eV. In our own tests, HSE06 in the whole stack differed from its edges alone by a mean of 0.15 eV, and by up to 0.7 (25%). An electrode twice as thick moved two stacks' barriers by up to 0.07 eV (3%), and Quantum ESPRESSO matched VASP's PBEsol barriers to a mean of 0.01 eV (under 1%). Faces of nearly the same energy can have very different barriers, and the search can miss a lower one. Between HfO₂, Hf₀.₅Zr₀.₅O₂ and ZrO₂ on one electrode, beyond the usual shift between those films, 30% of the barriers differed by over 0.25 eV (14% of their mean), and the worst by 2.5 eV, which can reverse the change on switching. So such a difference may come from the face that was found, and not from the film or electrode."], "members": [{"member": "HfO₂", "note": "Its cell has 26 Å², with an electrode strained by up to 7%. It has doubts on a distorted electrode.", "r²SCAN+rVV10": 1.59, "PBEsol": 1.4, "LDA": 1.34, "RPBE": 1.53}, {"member": "ZrO₂", "note": "Its cell has 27 Å², with an electrode strained by up to 6%. It has doubts on a distorted electrode.", "r²SCAN+rVV10": 1.09, "PBEsol": 0.95, "LDA": 0.92, "RPBE": 1.0}], "agreement": {"margin": 0.05, "all methods": {"on_each_member's_sign": {"agree": 2, "disagree": 0}, "on_each_pair's_order": {"agree": 1, "disagree": 0}}, "PBEsol against r²SCAN+rVV10": {"on_each_member's_sign": {"agree": 2, "disagree": 0}, "on_each_pair's_order": {"agree": 1, "disagree": 0}, "mean_difference": -0.165, "mean_absolute_difference_as_percent_of_the_mean_size": 12.3, "mean_absolute_difference_in_changes_between_members_as_percent_of_their_mean_size": 10.0}, "LDA against r²SCAN+rVV10": {"on_each_member's_sign": {"agree": 2, "disagree": 0}, "on_each_pair's_order": {"agree": 1, "disagree": 0}, "mean_difference": -0.21, "mean_absolute_difference_as_percent_of_the_mean_size": 15.7, "mean_absolute_difference_in_changes_between_members_as_percent_of_their_mean_size": 16.0}, "RPBE against r²SCAN+rVV10": {"on_each_member's_sign": {"agree": 2, "disagree": 0}, "on_each_pair's_order": {"agree": 1, "disagree": 0}, "mean_difference": -0.075, "mean_absolute_difference_as_percent_of_the_mean_size": 5.6, "mean_absolute_difference_in_changes_between_members_as_percent_of_their_mean_size": 6.0}}}, {"quantity": "the electron barrier at the top electrode, with the polarisation pointing away from it, with HSE06's band edges, in eV", "methods_and_checks": ["Each is a shorted, periodic stack at 0 K, relaxed in r²SCAN+rVV10 in VASP from one domain, with interfaces that the learned potential PET-MAD proposed. The other methods are single points on that structure. The electrodes are strained onto the film, by amounts and in cells that can differ between members. An alloy is one ordered arrangement. A stack with an electrode of pure Fe, Co or Ni has collinear spin, and any other has no spin, even if it's magnetic. A barrier is the distance from the Fermi level to the film's band edge, extrapolated to its outermost cations along the straight line of the electrostatic potential at its middle's atoms, whose slope is the field. In a polar (001) fluorite that line is fitted with a tail from each face, which falls to 31% a plane, so its field is the one that the middle would have without the faces' distortions. The values with HSE06's edges are r²SCAN+rVV10's, moved by HSE06's shift of the edge in the film's bulk, so for one bulk their changes are r²SCAN+rVV10's own. These ideal interfaces miss our marks against measured ones, which are rough, oxidised and full of defects. Our 52 barriers with HSE06's edges are a mean of 0.6 eV (28%) off, counting three that we couldn't calculate as wholly wrong, and their changes between electrodes 0.47 eV (94%), with 71% of signs right. In GaN the Fermi level always came out too near the valence band, by up to 1.2 eV. In our own tests, HSE06 in the whole stack differed from its edges alone by a mean of 0.15 eV, and by up to 0.7 (25%). An electrode twice as thick moved two stacks' barriers by up to 0.07 eV (3%), and Quantum ESPRESSO matched VASP's PBEsol barriers to a mean of 0.01 eV (under 1%). Faces of nearly the same energy can have very different barriers, and the search can miss a lower one. Between HfO₂, Hf₀.₅Zr₀.₅O₂ and ZrO₂ on one electrode, beyond the usual shift between those films, 30% of the barriers differed by over 0.25 eV (14% of their mean), and the worst by 2.5 eV, which can reverse the change on switching. So such a difference may come from the face that was found, and not from the film or electrode."], "members": [{"member": "HfO₂", "note": "Its cell has 26 Å², with an electrode strained by up to 7%. It has doubts on a distorted electrode.", "HSE06's edges on r²SCAN+rVV10's line-up": 2.22}, {"member": "ZrO₂", "note": "Its cell has 27 Å², with an electrode strained by up to 6%. It has doubts on a distorted electrode.", "HSE06's edges on r²SCAN+rVV10's line-up": 1.6}]}, {"quantity": "the electron barrier at the top electrode, with the polarisation pointing away from it, in eV", "methods_and_checks": ["Each is a shorted, periodic stack at 0 K, relaxed in r²SCAN+rVV10 in VASP from one domain, with interfaces that the learned potential PET-MAD proposed. The other methods are single points on that structure. The electrodes are strained onto the film, by amounts and in cells that can differ between members. An alloy is one ordered arrangement. A stack with an electrode of pure Fe, Co or Ni has collinear spin, and any other has no spin, even if it's magnetic. A barrier is the distance from the Fermi level to the film's band edge, extrapolated to its outermost cations along the straight line of the electrostatic potential at its middle's atoms, whose slope is the field. In a polar (001) fluorite that line is fitted with a tail from each face, which falls to 31% a plane, so its field is the one that the middle would have without the faces' distortions. These ideal interfaces miss our marks against measured ones, which are rough, oxidised and full of defects. Our 52 barriers with HSE06's edges are a mean of 0.6 eV (28%) off, counting three that we couldn't calculate as wholly wrong, and their changes between electrodes 0.47 eV (94%), with 71% of signs right. In GaN the Fermi level always came out too near the valence band, by up to 1.2 eV. In our own tests, HSE06 in the whole stack differed from its edges alone by a mean of 0.15 eV, and by up to 0.7 (25%). An electrode twice as thick moved two stacks' barriers by up to 0.07 eV (3%), and Quantum ESPRESSO matched VASP's PBEsol barriers to a mean of 0.01 eV (under 1%). Faces of nearly the same energy can have very different barriers, and the search can miss a lower one. Between HfO₂, Hf₀.₅Zr₀.₅O₂ and ZrO₂ on one electrode, beyond the usual shift between those films, 30% of the barriers differed by over 0.25 eV (14% of their mean), and the worst by 2.5 eV, which can reverse the change on switching. So such a difference may come from the face that was found, and not from the film or electrode."], "members": [{"member": "HfO₂", "note": "Its cell has 26 Å², with an electrode strained by up to 7%. It has doubts on a distorted electrode.", "r²SCAN+rVV10": 1.8, "PBEsol": 1.49, "LDA": 1.4, "RPBE": 1.65}, {"member": "ZrO₂", "note": "Its cell has 27 Å², with an electrode strained by up to 6%. It has doubts on a distorted electrode.", "r²SCAN+rVV10": 1.19, "PBEsol": 0.94, "LDA": 0.88, "RPBE": 1.01}], "agreement": {"margin": 0.05, "all methods": {"on_each_member's_sign": {"agree": 2, "disagree": 0}, "on_each_pair's_order": {"agree": 1, "disagree": 0}}, "PBEsol against r²SCAN+rVV10": {"on_each_member's_sign": {"agree": 2, "disagree": 0}, "on_each_pair's_order": {"agree": 1, "disagree": 0}, "mean_difference": -0.28, "mean_absolute_difference_as_percent_of_the_mean_size": 18.7, "mean_absolute_difference_in_changes_between_members_as_percent_of_their_mean_size": 9.8}, "LDA against r²SCAN+rVV10": {"on_each_member's_sign": {"agree": 2, "disagree": 0}, "on_each_pair's_order": {"agree": 1, "disagree": 0}, "mean_difference": -0.355, "mean_absolute_difference_as_percent_of_the_mean_size": 23.7, "mean_absolute_difference_in_changes_between_members_as_percent_of_their_mean_size": 14.8}, "RPBE against r²SCAN+rVV10": {"on_each_member's_sign": {"agree": 2, "disagree": 0}, "on_each_pair's_order": {"agree": 1, "disagree": 0}, "mean_difference": -0.165, "mean_absolute_difference_as_percent_of_the_mean_size": 11.0, "mean_absolute_difference_in_changes_between_members_as_percent_of_their_mean_size": 4.9}}}, {"quantity": "the upward polarisation in the film's middle, as a share of the bulk's at the same strain, after relaxing from the upward state", "methods_and_checks": ["Each is a shorted, periodic stack at 0 K, relaxed in r²SCAN+rVV10 in VASP from one domain, with interfaces that the learned potential PET-MAD proposed. The other methods are single points on that structure. The electrodes are strained onto the film, by amounts and in cells that can differ between members. An alloy is one ordered arrangement. A stack with an electrode of pure Fe, Co or Ni has collinear spin, and any other has no spin, even if it's magnetic. The barriers' changes on switching also miss our mark. Eight are a mean of 0.7 eV (130%) from measured ones, which is worse than guessing no change. SrRuO₃'s screening length on BaTiO₃ is 2.1 and 3.4 times two measured ones. An electrode twice as thick moved two stacks' changes by 0.05 eV (14 and 10%). Faces of nearly the same energy can have very different barriers, and the search can miss a lower one. Between HfO₂, Hf₀.₅Zr₀.₅O₂ and ZrO₂ on one electrode, beyond the usual shift between those films, 30% of the barriers differed by over 0.25 eV (14% of their mean), and the worst by 2.5 eV, which can reverse the change on switching. So such a difference may come from the face that was found, and not from the film or electrode."], "members": [{"member": "HfO₂", "note": "Its cell has 26 Å², with an electrode strained by up to 7%. It has doubts on a distorted electrode.", "r²SCAN+rVV10": 0.97}, {"member": "ZrO₂", "note": "Its cell has 27 Å², with an electrode strained by up to 6%. It has doubts on a distorted electrode.", "r²SCAN+rVV10": 0.99}]}, {"quantity": "the top electrode's electron barrier with the polarisation pointing away from it, less that with it pointing towards it, in eV", "methods_and_checks": ["Each is a shorted, periodic stack at 0 K, relaxed in r²SCAN+rVV10 in VASP from one domain, with interfaces that the learned potential PET-MAD proposed. The other methods are single points on that structure. The electrodes are strained onto the film, by amounts and in cells that can differ between members. An alloy is one ordered arrangement. A stack with an electrode of pure Fe, Co or Ni has collinear spin, and any other has no spin, even if it's magnetic. A barrier is the distance from the Fermi level to the film's band edge, extrapolated to its outermost cations along the straight line of the electrostatic potential at its middle's atoms, whose slope is the field. In a polar (001) fluorite that line is fitted with a tail from each face, which falls to 31% a plane, so its field is the one that the middle would have without the faces' distortions. A cubic electrode on a perovskite starts from one registry in both polarities, and otherwise each polarity has its own lowest interfaces. A change in their bonding can outweigh the imperfect screening, and reverse the sign. The barriers' changes on switching also miss our mark. Eight are a mean of 0.7 eV (130%) from measured ones, which is worse than guessing no change. SrRuO₃'s screening length on BaTiO₃ is 2.1 and 3.4 times two measured ones. An electrode twice as thick moved two stacks' changes by 0.05 eV (14 and 10%). Faces of nearly the same energy can have very different barriers, and the search can miss a lower one. Between HfO₂, Hf₀.₅Zr₀.₅O₂ and ZrO₂ on one electrode, beyond the usual shift between those films, 30% of the barriers differed by over 0.25 eV (14% of their mean), and the worst by 2.5 eV, which can reverse the change on switching. So such a difference may come from the face that was found, and not from the film or electrode."], "members": [{"member": "HfO₂", "note": "Its cell has 26 Å², with an electrode strained by up to 7%. It has doubts on a distorted electrode.", "r²SCAN+rVV10": 0.21, "PBEsol": 0.09, "LDA": 0.06, "RPBE": 0.12}, {"member": "ZrO₂", "note": "Its cell has 27 Å², with an electrode strained by up to 6%. It has doubts on a distorted electrode.", "r²SCAN+rVV10": 0.1, "PBEsol": -0.01, "LDA": -0.04, "RPBE": 0.01}], "agreement": {"margin": 0.05, "all methods": {"on_each_member's_sign": {"agree": 1, "disagree": 0, "too_close_to_tell": 1}, "on_each_pair's_order": {"agree": 1, "disagree": 0}}, "PBEsol against r²SCAN+rVV10": {"on_each_member's_sign": {"agree": 1, "disagree": 0, "too_close_to_tell": 1}, "on_each_pair's_order": {"agree": 1, "disagree": 0}, "mean_difference": -0.115, "mean_absolute_difference_as_percent_of_the_mean_size": 74.2, "mean_absolute_difference_in_changes_between_members_as_percent_of_their_mean_size": 9.1}, "LDA against r²SCAN+rVV10": {"on_each_member's_sign": {"agree": 1, "disagree": 0, "too_close_to_tell": 1}, "on_each_pair's_order": {"agree": 1, "disagree": 0}, "mean_difference": -0.145, "mean_absolute_difference_as_percent_of_the_mean_size": 93.5, "mean_absolute_difference_in_changes_between_members_as_percent_of_their_mean_size": 9.1}, "RPBE against r²SCAN+rVV10": {"on_each_member's_sign": {"agree": 1, "disagree": 0, "too_close_to_tell": 1}, "on_each_pair's_order": {"agree": 1, "disagree": 0}, "mean_difference": -0.09, "mean_absolute_difference_as_percent_of_the_mean_size": 58.1, "mean_absolute_difference_in_changes_between_members_as_percent_of_their_mean_size": 0.0}}}, {"quantity": "the top electrode's effective screening length, in Å", "methods_and_checks": ["Each is a shorted, periodic stack at 0 K, relaxed in r²SCAN+rVV10 in VASP from one domain, with interfaces that the learned potential PET-MAD proposed. The other methods are single points on that structure. The electrodes are strained onto the film, by amounts and in cells that can differ between members. An alloy is one ordered arrangement. A stack with an electrode of pure Fe, Co or Ni has collinear spin, and any other has no spin, even if it's magnetic. A barrier is the distance from the Fermi level to the film's band edge, extrapolated to its outermost cations along the straight line of the electrostatic potential at its middle's atoms, whose slope is the field. In a polar (001) fluorite that line is fitted with a tail from each face, which falls to 31% a plane, so its field is the one that the middle would have without the faces' distortions. The effective screening length is ε₀ times the barrier's change on switching, over the displacement field's. A cubic electrode on a perovskite starts from one registry in both polarities, and otherwise each polarity has its own lowest interfaces. A change in their bonding can outweigh the imperfect screening, and reverse the sign. The barriers' changes on switching also miss our mark. Eight are a mean of 0.7 eV (130%) from measured ones, which is worse than guessing no change. SrRuO₃'s screening length on BaTiO₃ is 2.1 and 3.4 times two measured ones. An electrode twice as thick moved two stacks' changes by 0.05 eV (14 and 10%). Faces of nearly the same energy can have very different barriers, and the search can miss a lower one. Between HfO₂, Hf₀.₅Zr₀.₅O₂ and ZrO₂ on one electrode, beyond the usual shift between those films, 30% of the barriers differed by over 0.25 eV (14% of their mean), and the worst by 2.5 eV, which can reverse the change on switching. So such a difference may come from the face that was found, and not from the film or electrode."], "members": [{"member": "HfO₂", "note": "Its cell has 26 Å², with an electrode strained by up to 7%. It has doubts on a distorted electrode.", "r²SCAN+rVV10": 0.017}, {"member": "ZrO₂", "note": "Its cell has 27 Å², with an electrode strained by up to 6%. It has doubts on a distorted electrode.", "r²SCAN+rVV10": 0.008}]}, {"quantity": "the field along the polarisation, in MV/cm", "methods_and_checks": ["Each is a shorted, periodic stack at 0 K, relaxed in r²SCAN+rVV10 in VASP from one domain, with interfaces that the learned potential PET-MAD proposed. The other methods are single points on that structure. The electrodes are strained onto the film, by amounts and in cells that can differ between members. An alloy is one ordered arrangement. A stack with an electrode of pure Fe, Co or Ni has collinear spin, and any other has no spin, even if it's magnetic. A barrier is the distance from the Fermi level to the film's band edge, extrapolated to its outermost cations along the straight line of the electrostatic potential at its middle's atoms, whose slope is the field. In a polar (001) fluorite that line is fitted with a tail from each face, which falls to 31% a plane, so its field is the one that the middle would have without the faces' distortions. A cubic electrode on a perovskite starts from one registry in both polarities, and otherwise each polarity has its own lowest interfaces. A change in their bonding can outweigh the imperfect screening, and reverse the sign. The barriers' changes on switching also miss our mark. Eight are a mean of 0.7 eV (130%) from measured ones, which is worse than guessing no change. SrRuO₃'s screening length on BaTiO₃ is 2.1 and 3.4 times two measured ones. An electrode twice as thick moved two stacks' changes by 0.05 eV (14 and 10%). Faces of nearly the same energy can have very different barriers, and the search can miss a lower one. Between HfO₂, Hf₀.₅Zr₀.₅O₂ and ZrO₂ on one electrode, beyond the usual shift between those films, 30% of the barriers differed by over 0.25 eV (14% of their mean), and the worst by 2.5 eV, which can reverse the change on switching. So such a difference may come from the face that was found, and not from the film or electrode."], "members": [{"member": "HfO₂", "note": "Its cell has 26 Å², with an electrode strained by up to 7%. It has doubts on a distorted electrode.", "r²SCAN+rVV10": -1.19, "PBEsol": -0.52, "LDA": -0.35, "RPBE": -0.7}, {"member": "ZrO₂", "note": "Its cell has 27 Å², with an electrode strained by up to 6%. It has doubts on a distorted electrode.", "r²SCAN+rVV10": -0.58, "PBEsol": 0.06, "LDA": 0.21, "RPBE": -0.07}], "agreement": {"margin": 0.3, "all methods": {"on_each_member's_sign": {"agree": 1, "disagree": 0, "too_close_to_tell": 1}, "on_each_pair's_order": {"agree": 1, "disagree": 0}}, "PBEsol against r²SCAN+rVV10": {"on_each_member's_sign": {"agree": 1, "disagree": 0, "too_close_to_tell": 1}, "on_each_pair's_order": {"agree": 1, "disagree": 0}, "mean_difference": 0.655, "mean_absolute_difference_as_percent_of_the_mean_size": 74.0, "mean_absolute_difference_in_changes_between_members_as_percent_of_their_mean_size": 4.9}, "LDA against r²SCAN+rVV10": {"on_each_member's_sign": {"agree": 1, "disagree": 0, "too_close_to_tell": 1}, "on_each_pair's_order": {"agree": 1, "disagree": 0}, "mean_difference": 0.815, "mean_absolute_difference_as_percent_of_the_mean_size": 92.1, "mean_absolute_difference_in_changes_between_members_as_percent_of_their_mean_size": 8.2}, "RPBE against r²SCAN+rVV10": {"on_each_member's_sign": {"agree": 1, "disagree": 0, "too_close_to_tell": 1}, "on_each_pair's_order": {"agree": 1, "disagree": 0}, "mean_difference": 0.5, "mean_absolute_difference_as_percent_of_the_mean_size": 56.5, "mean_absolute_difference_in_changes_between_members_as_percent_of_their_mean_size": 3.3}}}, {"quantity": "the electron barrier with the polarisation pointing away from the electrode, where HSE06 was also run in the whole stack, in eV", "methods_and_checks": ["Each is a shorted, periodic stack at 0 K, relaxed in r²SCAN+rVV10 in VASP from one domain, with interfaces that the learned potential PET-MAD proposed. The other methods are single points on that structure. The electrodes are strained onto the film, by amounts and in cells that can differ between members. An alloy is one ordered arrangement. A stack with an electrode of pure Fe, Co or Ni has collinear spin, and any other has no spin, even if it's magnetic. A barrier is the distance from the Fermi level to the film's band edge, extrapolated to its outermost cations along the straight line of the electrostatic potential at its middle's atoms, whose slope is the field. In a polar (001) fluorite that line is fitted with a tail from each face, which falls to 31% a plane, so its field is the one that the middle would have without the faces' distortions. The values with HSE06's edges are r²SCAN+rVV10's, moved by HSE06's shift of the edge in the film's bulk, so for one bulk their changes are r²SCAN+rVV10's own. These ideal interfaces miss our marks against measured ones, which are rough, oxidised and full of defects. Our 52 barriers with HSE06's edges are a mean of 0.6 eV (28%) off, counting three that we couldn't calculate as wholly wrong, and their changes between electrodes 0.47 eV (94%), with 71% of signs right. In GaN the Fermi level always came out too near the valence band, by up to 1.2 eV. In our own tests, HSE06 in the whole stack differed from its edges alone by a mean of 0.15 eV, and by up to 0.7 (25%). An electrode twice as thick moved two stacks' barriers by up to 0.07 eV (3%), and Quantum ESPRESSO matched VASP's PBEsol barriers to a mean of 0.01 eV (under 1%). Faces of nearly the same energy can have very different barriers, and the search can miss a lower one. Between HfO₂, Hf₀.₅Zr₀.₅O₂ and ZrO₂ on one electrode, beyond the usual shift between those films, 30% of the barriers differed by over 0.25 eV (14% of their mean), and the worst by 2.5 eV, which can reverse the change on switching. So such a difference may come from the face that was found, and not from the film or electrode."], "members": [{"member": "HfO₂", "note": "Its cell has 26 Å², with an electrode strained by up to 7%. It has doubts on a distorted electrode.", "HSE06's edges on r²SCAN+rVV10's line-up": 2.22, "HSE06 in the whole stack": 2.23}, {"member": "ZrO₂", "note": "Its cell has 27 Å², with an electrode strained by up to 6%. It has doubts on a distorted electrode.", "HSE06's edges on r²SCAN+rVV10's line-up": 1.6, "HSE06 in the whole stack": 1.56}], "agreement": {"margin": 0.05, "HSE06 in the whole stack against HSE06's edges on r²SCAN+rVV10's line-up": {"on_each_member's_sign": {"agree": 2, "disagree": 0}, "on_each_pair's_order": {"agree": 1, "disagree": 0}, "mean_difference": -0.015, "mean_absolute_difference_as_percent_of_the_mean_size": 1.3, "mean_absolute_difference_in_changes_between_members_as_percent_of_their_mean_size": 8.1}}}, {"quantity": "the electron barrier with the polarisation pointing towards the electrode, where HSE06 was also run in the whole stack, in eV", "methods_and_checks": ["Each is a shorted, periodic stack at 0 K, relaxed in r²SCAN+rVV10 in VASP from one domain, with interfaces that the learned potential PET-MAD proposed. The other methods are single points on that structure. The electrodes are strained onto the film, by amounts and in cells that can differ between members. An alloy is one ordered arrangement. A stack with an electrode of pure Fe, Co or Ni has collinear spin, and any other has no spin, even if it's magnetic. A barrier is the distance from the Fermi level to the film's band edge, extrapolated to its outermost cations along the straight line of the electrostatic potential at its middle's atoms, whose slope is the field. In a polar (001) fluorite that line is fitted with a tail from each face, which falls to 31% a plane, so its field is the one that the middle would have without the faces' distortions. The values with HSE06's edges are r²SCAN+rVV10's, moved by HSE06's shift of the edge in the film's bulk, so for one bulk their changes are r²SCAN+rVV10's own. These ideal interfaces miss our marks against measured ones, which are rough, oxidised and full of defects. Our 52 barriers with HSE06's edges are a mean of 0.6 eV (28%) off, counting three that we couldn't calculate as wholly wrong, and their changes between electrodes 0.47 eV (94%), with 71% of signs right. In GaN the Fermi level always came out too near the valence band, by up to 1.2 eV. In our own tests, HSE06 in the whole stack differed from its edges alone by a mean of 0.15 eV, and by up to 0.7 (25%). An electrode twice as thick moved two stacks' barriers by up to 0.07 eV (3%), and Quantum ESPRESSO matched VASP's PBEsol barriers to a mean of 0.01 eV (under 1%). Faces of nearly the same energy can have very different barriers, and the search can miss a lower one. Between HfO₂, Hf₀.₅Zr₀.₅O₂ and ZrO₂ on one electrode, beyond the usual shift between those films, 30% of the barriers differed by over 0.25 eV (14% of their mean), and the worst by 2.5 eV, which can reverse the change on switching. So such a difference may come from the face that was found, and not from the film or electrode."], "members": [{"member": "HfO₂", "note": "Its cell has 26 Å², with an electrode strained by up to 7%. It has doubts on a distorted electrode.", "HSE06's edges on r²SCAN+rVV10's line-up": 2.01, "HSE06 in the whole stack": 1.92}, {"member": "ZrO₂", "note": "Its cell has 27 Å², with an electrode strained by up to 6%. It has doubts on a distorted electrode.", "HSE06's edges on r²SCAN+rVV10's line-up": 1.5, "HSE06 in the whole stack": 1.35}], "agreement": {"margin": 0.05, "HSE06 in the whole stack against HSE06's edges on r²SCAN+rVV10's line-up": {"on_each_member's_sign": {"agree": 2, "disagree": 0}, "on_each_pair's_order": {"agree": 1, "disagree": 0}, "mean_difference": -0.12, "mean_absolute_difference_as_percent_of_the_mean_size": 6.8, "mean_absolute_difference_in_changes_between_members_as_percent_of_their_mean_size": 11.8}}}]}